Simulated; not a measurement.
{"formula": "OsSe2Cl12", "space_group": "Fdd2", "property": "band gap", "method": {"name": "HSE06, without phonons or spin–orbit coupling", "program": "dft", "known_error": "In our one test on a magnet of a 4d or 5d metal HSE06's gap was about 2 eV wider than the measured one, and in 44 magnetic insulators of 3d metals it missed by 0.7 eV on average."}, "notes": ["HSE06's band edges were sought on its k-mesh, at points where the ground state's bands lie at or near their edges, and where its own levels pointed to a narrower gap. So a place that symmetry doesn't fix is usually taken from those bands, and is only rough.", "Spin–orbit coupling, which is left out, may change this gap.", "Coordinates of k are in the reciprocal axes of the conventional cell.", "The remaining notes are on the crystal's structure and ground state.", "Only estimates put some other structures of this formula higher, so one may still be lower. They rest on stored DFT results in the DFT code's r²SCAN+D3, shifted by a fit to the scale of the DFT code's r²SCAN+rVV10. Only the shift depends on structures that a learned potential relaxed.", "The magnetic orders were compared without spin–orbit coupling, which is strong on Os, and can change which is lowest.", "r²SCAN+rVV10 can choose the wrong magnetic order, or give one to a crystal that really has none."], "structure": {"cell": {"a": 11.459, "b": 12.458, "c": 21.065}, "sites": [["Os", "8a", 0, 0, 0], ["Se", "16b", 0.0085, 0.2212, 0.5829], ["Cl", "16b", 0.1165, 0.165, 0.5038], ["Cl", "16b", 0.1177, 0.4257, 0.5791], ["Cl", "16b", 0.1174, 0.1542, 0.0001], ["Cl", "16b", 0.1177, 0.42, 0.4238], ["Cl", "16b", 0.1231, 0.1606, 0.6591], ["Cl", "16b", 0.1214, 0.4063, 0.0792]], "relaxed_in": "r²SCAN+rVV10", "starting_structure": "a calculated one from the Materials Project"}, "values": {"band_gap_eV": 1.43, "gap_type": "indirect", "valence_top_at": "zone-boundary point k = (0, 1, 0)", "conduction_bottom_at": "zone-boundary point k = (0.5, 0.5, 0.5)", "least_direct_gap_eV": 1.51, "least_direct_gap_at": "near k = (0.7, 0.05, 1)", "band_gap_with_spin_orbit_eV": null}, "ground_state": {"method": "r²SCAN+rVV10", "program": "dft", "energy_above_hull_meV_per_atom": 0, "band_gap_eV": 0.42, "band_gap_with_spin_orbit_eV": 0.43, "magnetic_order": "antiferromagnetic"}, "notes_on_the_results": {"notes": ["HSE06 with spin–orbit coupling isn't set up here for magnets. The change that the coupling makes in r²SCAN+rVV10 would leave a gap of 1.43 eV, but what it does to this partly filled shell there needn't hold in HSE06."]}, "run_times": {"this_property": ["HSE06 single point with band energies (30 atoms, 9 k-points, bands at 6 k-points, spin-polarised): 3.2 min on 16 vCPUs (Intel Xeon)."]}}